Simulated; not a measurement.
{"formula": "Ba3CrSn2O9", "space_group": "C2/m", "property": "electronic permittivity and Born charges", "method": {"name": "HSE06 perturbation theory, with the ions held, on the structure from r²SCAN+U (U = 1 eV on Cr), in its magnetic order", "program": "dft", "known_error": "In our tests of HSE06 on 15 magnetic insulators, beside four in which it gave no value or didn't finish, the electronic permittivity was typically 6% from the measured one, and no crystal's mean error was much over 10%, except in two compounds of Eu, whose values were 20 and 51% too high."}, "notes": ["The indices and the reflectance, at normal incidence, hold well below the gap and above the vibrations, and the polarisability is by Clausius and Mossotti's relation. A single permittivity is a mean over directions, and the single index and the reflectance follow from the mean electronic permittivity. The principal indices are listed lowest first, and the birefringence is their spread.", "Tensors have x along a and y in the plane of a and b, and a Born tensor is that of the atom at its site's listed position, with a row for each direction of the field. An element's sites are numbered in the structure's order.", "The structure's stability wasn't tested in HSE06.", "The values leave out spin–orbit coupling.", "The remaining notes are on the crystal's structure and ground state.", "r²SCAN+U can choose the wrong magnetic order, or give one to a crystal that really has none.", "With a U, an order of the d orbitals can distort a crystal far more than it really does."], "caution": "Some of these results are doubtful; see the notes after them.", "values": {"electronic_permittivity": 4.79, "refractive_index": 2.19, "principal_refractive_indices": [2.128, 2.208, 2.226], "birefringence": 0.099, "reflectance_below_the_gap": 0.139, "electronic_polarisability_Å3_per_formula_unit": 26.8, "electronic_permittivity_tensor": [[4.65, 0, 0.17], [0, 4.96, 0], [0.17, 0, 4.75]], "born_charges_e": [{"site": "Ba1", "mean": 2.79, "tensor": [[2.63, 0, 0.16], [0, 2.55, 0], [-0.04, 0, 3.19]]}, {"site": "Ba2", "mean": 2.74, "tensor": [[2.8, 0, -0.03], [0, 2.89, 0], [0.06, 0, 2.53]]}, {"site": "Cr", "mean": 5.56, "tensor": [[5.11, 0, 0.69], [0, 6.42, 0], [0.73, 0, 5.14]]}, {"site": "Sn", "mean": 5.07, "tensor": [[4.9, 0, 0.17], [0, 5.13, 0], [0.16, 0, 5.18]]}, {"site": "O1", "mean": -2.5, "tensor": [[-2.7, 0, 0.45], [0, -2.11, 0], [0.75, 0, -2.69]]}, {"site": "O2", "mean": -2.5, "tensor": [[-2.25, 0.3, -0.33], [0.25, -2.55, 0.38], [-0.41, 0.63, -2.69]]}, {"site": "O3", "mean": -2.55, "tensor": [[-3.4, 0, 1.05], [0, -1.84, 0], [0.86, 0, -2.4]]}, {"site": "O4", "mean": -2.85, "tensor": [[-2.28, -0.82, -0.75], [-0.84, -3.53, -1.2], [-0.7, -1.05, -2.72]]}]}, "structure": {"cell": {"a": 9.989, "b": 5.724, "c": 7.039, "beta": 90.59}, "sites": [["Ba", "2a", 0, 0, 0], ["Ba", "4i", 0.3322, 0, 0.6633], ["Cr", "2c", 0, 0, 0.5], ["Sn", "4i", 0.3335, 0, 0.1722], ["O", "2b", 0, 0.5, 0], ["O", "4e", 0.25, 0.25, 0], ["O", "4i", 0.1665, 0, 0.3399], ["O", "8j", 0.0775, 0.2393, 0.6597]], "relaxed_in": "r²SCAN+U (U = 1 eV on Cr)", "starting_structure": "a calculated one, made by putting other elements into a structure from the Materials Project or the Crystallography Open Database and relaxing it with the learned potential PET-OMat"}, "ground_state": {"method": "r²SCAN+U", "program": "dft", "energy_above_hull_meV_per_atom": 55, "magnetic_order": "antiferromagnetic"}, "notes_on_the_results": {"notes": ["Where the gap without exact exchange is narrow or closed, as it is here, HSE06's electronic permittivity can be far off.", "The remaining notes are on the crystal's structure and ground state.", "The crystal's relaxation began in space group P-3m1 with 15 atoms in the primitive cell, and didn't keep that symmetry.", "In our tests on oxides of tetravalent or pentavalent Cr, so narrow a gap in r²SCAN with a U was typically a quarter of HSE06's. So it may be several times too narrow, though the only one that we could set against measurement was too wide."]}, "run_times": {"this_property": ["HSE06 single point (30 atoms, 18 k-points, spin-polarised): 12 min on 16 vCPUs (AMD EPYC).", "HSE06 DFPT permittivity and Born charges with their ground state (30 atoms, 18 k-points, further k-points of its own for the field's response, spin-polarised): 13 min on 32 vCPUs (Intel Xeon).", "Together these used 10 vCPU-hours."]}}